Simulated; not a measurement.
{"formula": "CaHfCl6", "space_group": "P-31c", "property": "spin–orbit splittings at the band edges", "method": {"name": "r²SCAN with spin–orbit coupling", "program": "dft", "known_error": "In our tests on 11 semiconductors with no atom heavier than tellurium, r²SCAN's split-off energies were typically 5% under the measured ones (in Carrier and Wei, arXiv:cond-mat/0403409), while its gaps are usually too narrow, and its spin splittings have had only one test against measurement (Sakano et al., arXiv:1205.3005)."}, "notes": ["The bands, and so the gap, were made self-consistent with spin–orbit coupling, with no atom moved.", "The crystal has an inversion, which with time reversal keeps every level twofold, so no band's spins are split.", "The remaining notes are on the crystal's structure and ground state.", "The gap of a halide in r²SCAN+rVV10 is typically 25 to 35% too narrow, by our tests."], "structure": {"cell": {"a": 6.687, "c": 11.598}, "sites": [["Ca", "2a", 0, 0, 0.25], ["Hf", "2c", "1/3", "2/3", 0.25], ["Cl", "12i", 0.0377, 0.3633, 0.1272]], "relaxed_in": "r²SCAN+rVV10", "starting_structure": "a guess, made by putting other elements into another crystal's structure, and relaxing or resizing it with learned potentials"}, "values": {"r²SCAN_gap_without_the_coupling_eV": 4.63, "r²SCAN_gap_with_the_coupling_eV": 4.56, "valence_top_at": "Γ", "conduction_bottom_at": "M", "valence_spin_splitting_meV": 0, "valence_spin_splitting_coefficient_α_eV_Å": 0, "conduction_spin_splitting_meV": 0, "conduction_spin_splitting_coefficient_α_eV_Å": 0}, "ground_state": {"method": "r²SCAN+rVV10", "program": "dft", "energy_above_hull_meV_per_atom": 0, "magnetic_order": "none"}, "notes_on_the_results": {"notes": ["Without the coupling, neither edge is a threefold level that lies clear of the other bands, so no split-off energy is given."]}, "run_times": {"this_property": ["r²SCAN single point, 2 runs (16 atoms): 11 s (32 k-points) and 26 s (144 k-points) on 4 vCPUs (Intel Xeon).", "r²SCAN single point with band energies, 2 runs (16 atoms, 32 k-points): 14 s (bands at 9 k-points) and 22 s (bands at 24 k-points) on 4 vCPUs.", "r²SCAN+SOC single point with band energies (16 atoms, 32 k-points, with a search for the band edges over many further k-points): 12 s on 16 vCPUs (AMD EPYC).", "Together these used 8.1 vCPU-minutes."]}}